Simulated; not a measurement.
{"title": "Diffusion of Au through TiSi, by Ti vacancies", "series": ["Au in silicides, on a metal's site", "Guests in TiSi, on the Ti site"], "method": "Plane-wave PAW DFT in our DFT code, in a neutral periodic cell of the ideal crystal, of fixed size, at 0 K, with no zero-point energy or spin–orbit coupling. The learned potential PET-MAD-S 1.6 proposed starting structures, and gives none of the values. r²SCAN relaxed them with quicker settings: a 2×2×2 k-mesh, a smearing of 0.2 eV, coarser grids, larger cores for a host's late metals, and plane waves that fade out around 390 eV. r²SCAN's energies are single points at those structures, on a 6×6×5 mesh (interpolated from a coarser one) with that cutoff at 450 eV and a search for lower electronic and magnetic states, and are extrapolated from a smearing of 0.1 eV to none. PBEsol, RPBE and optB86b-vdW gave single points on the coarse mesh, with spin only where r²SCAN has moments and with those structures stretched to each one's own lattice, and take r²SCAN's correction for the mesh.", "search": "The potential found 17 forms and tried 86 paths between them. r²SCAN then made 17 relaxations, screened the saddles that could matter by single points, and made 16 climbing-image elastic bands, from bent starts. No saddle's vibrations were calculated. The search allows one vacancy, within 5.8 Å of the guest, and at most one host atom on a wrong site, so it leaves out clusters of vacancies. This is diffusion through the perfect lattice, while in a real film grain boundaries are often much faster.", "definitions": "The migration barrier is the highest saddle of the lowest path found on which the guest can travel without end, over the defect's lowest form. The pair has to travel as a whole, so the vacancy must also get round the guest, or leave it and come back. A binding energy is positive where the two attract. The activation energies are the highest saddle over the lone guest on its site, with and without the cost of making the vacancy, and hold at low temperature while few guests are paired. But where a vacancy costs less than the binding energy, most guests on these sites are paired in equilibrium, so the one with equilibrium vacancies counts from the pair, and equals the migration barrier. Clusters aren't allowed for. A guest that prefers another sort of site has to pay that difference too. A removed host atom goes to a reservoir at either of two limits. Each is where the host meets that pure element (hexagonal close-packed Ti; diamond-cubic Si) or, if that comes first, where the other element's vacancies cost nothing. Each method has its own limits, which are named as in r²SCAN. These are outer bounds, which ignore antisites, the host's other compounds and any that the guest would form. A relaxation volume is by how much the defect would swell the crystal at a fixed shape (which the bulk modulus also assumes), and directions are on the conventional cell's three axes.", "known_errors": "Against measurements, the main method's activation energies with equilibrium vacancies, taken at a pure element's chemical potential or midway between the two and not at these records' narrower limits, were 51% off on average (2.25 eV, and at worst 101% too high, for Mo in MoSi₂) for 10 cases in TiC, ZrC, NbC, NiAl, MoSi₂, TiSi₂, CoSi₂ and TiN, and 9 were too high. That misses our mark for the values. The other functionals erred alike. The cell's size and the search's limits explain a part. The rest, which wasn't tested, is probably that real samples are off stoichiometry, and diffuse by clusters of defects or along boundaries. So diffusion in a real film may be many decades faster. The barrier wasn't checked apart from the other terms. In tests, a final mesh 1.6 times as dense moved 9 barriers by 0.01 eV on average (0.4% of their size, and 0.03 eV at most), and 21 vacancies' formation energies by 0.03 eV on average (1.4% of their size, and 0.13 eV at most). Cells of twice the size moved 14 barriers by 0.09 eV on average (3.0% of their size, and 0.39 eV at most), and 12 vacancies' formation energies by 0.07 eV on average (2.3% of their size, and 0.29 eV at most). VASP in our DFT code's place moved 7 barriers by 0.01 eV on average (0.3% of their size, and 0.02 eV at most), and 4 vacancies' formation energies by 0.01 eV on average (0.3% of their size, and 0.02 eV at most). The search can miss a lower path or form. Of 53 routes that a test searched again, twice as hard and with other potentials, 4 ended with a saddle or a resting form over 0.1 eV lower, and 2 with one that much higher, by up to 23% of the barrier. Binding energies are less sure in proportion. The denser mesh moved 7 of them by 0.03 eV on average (9% of their size, and 0.06 eV at most), and the larger cells moved 10 by 0.04 eV (10%, and 0.14 eV at most).", "host": {"name": "TiSi", "structure": "FeB type", "space_group": "Pnma (62)", "r²SCAN lattice constants, Å": [6.507, 3.631, 4.99], "r²SCAN bulk modulus, GPa": 155, "supercell": "96 sites, at least 11.91 Å from their images", "formation energy, eV per atom": {"r²SCAN": -0.81, "PBEsol": -0.85, "RPBE": -0.74, "optB86b-vdW": -0.77}, "r²SCAN mean Bader charges, e": {"Ti": 1.26, "Si": -1.26}, "r²SCAN chemical potentials, in eV from the pure elements'": {"Ti-rich": {"Ti": 0.0, "Si": -1.61}, "Si-rich": {"Ti": -1.61, "Si": 0.0}}}, "values": {"migration barrier, eV": {"r²SCAN": 3.33, "PBEsol": 3.27, "RPBE": 3.09, "optB86b-vdW": 3.2}, "vacancy's formation energy, eV": {"against pure Ti": {"r²SCAN": 3.43, "PBEsol": 3.44, "RPBE": 3.09, "optB86b-vdW": 3.26}, "Ti-rich": {"r²SCAN": 3.43, "PBEsol": 3.44, "RPBE": 3.09, "optB86b-vdW": 3.26}, "Si-rich": {"r²SCAN": 1.82, "PBEsol": 1.74, "RPBE": 1.61, "optB86b-vdW": 1.71}}, "activation energy with equilibrium vacancies, eV": {"Ti-rich": {"r²SCAN": 6.18, "PBEsol": 6.25, "RPBE": 5.69, "optB86b-vdW": 5.97}, "Si-rich": {"r²SCAN": 4.57, "PBEsol": 4.55, "RPBE": 4.21, "optB86b-vdW": 4.42}}, "binding energy of the lowest pair, eV": {"r²SCAN": 0.58, "PBEsol": 0.46, "RPBE": 0.49, "optB86b-vdW": 0.49}, "activation energy at a fixed concentration of vacancies, eV": {"r²SCAN": 2.75, "PBEsol": 2.81, "RPBE": 2.59, "optB86b-vdW": 2.71}, "r²SCAN binding energy of a pair 4.99 Å apart, partly with the quicker settings, eV": 0.19, "the path's highest hop that moves the guest": {"note": "Only converged hops that the travel needs count here, and not any that merely lead to its start, so the printed path can have a higher one.", "in which": "the guest moves 2.99 Å", "its top over the lowest pair, eV": {"r²SCAN": 0.76, "PBEsol": 0.84, "RPBE": 0.69, "optB86b-vdW": 0.79}}, "directions": "That barrier is for travel along [0 1 0] or any equivalent. A vacancy that goes further than 5.8 Å from the guest wasn't tried, and might open more directions at that barrier.", "migration barrier in all three dimensions (an upper bound), eV": {"r²SCAN": 3.82, "PBEsol": 3.79, "RPBE": 3.53, "optB86b-vdW": 3.68}, "agreement": "r²SCAN, PBEsol, RPBE and optB86b-vdW put the migration barrier from 3.09 to 3.33 eV, a spread of 7% of r²SCAN's value."}, "rates": {"about": "Each is log₁₀ of a rate in s⁻¹, as ν exp(−E/kT) with that functional's energy. ν is 5.4 THz, the frequency in a sine-shaped well of the limiting hop's r²SCAN height, length and mass. That leaves out the entropy and the number of equivalent hops, which can add two or more decades, and an error of 0.1 eV is 0.75 decades at 400 °C.", "one pair's passages over the highest saddle": {"100 °C": {"r²SCAN": -32.2, "PBEsol": -31.4, "RPBE": -29.0, "optB86b-vdW": -30.4}, "400 °C": {"r²SCAN": -12.2, "PBEsol": -11.8, "RPBE": -10.4, "optB86b-vdW": -11.2}, "800 °C": {"r²SCAN": -2.9, "PBEsol": -2.6, "RPBE": -1.8, "optB86b-vdW": -2.3}}}, "the lowest form, in r²SCAN": {"form": "The guest is on a site of Ti, 0.58 Å from its centre. Empty site: Ti (2.6 Å from the guest).", "guest's nearest atoms' distances, Å": {"Si": [2.38, 2.4, 2.69, 2.69, 2.92, 3.08, 3.08], "Ti": [3.06, 3.07]}, "guest's Bader charge, e": -0.89, "guest's Bader volume, Å³": 22.1, "guest's moment, μB": 0.0, "relaxation volume, Å³": 2.8, "atoms around the guest (x y z from it, Å)": "Si -0.58 -0.30 -2.29; Si -1.12 1.56 1.45; Si 2.24 1.46 0.31; Si -0.96 -2.13 1.34; Si -0.45 -0.32 2.86; Ti 1.39 1.49 -2.28; Ti -1.91 -2.16 -1.05; Si 2.19 -2.13 0.31; Si 2.84 -0.35 -1.14; Ti -2.88 -0.36 1.48; Ti 0.43 3.28 0.27; Ti 1.35 -2.12 -2.25; Ti 1.34 1.48 2.73"}, "the highest saddle, in r²SCAN": {"on a hop in which": "an atom of Ti moves 3.23 Å", "that atom's nearest atoms' distances, Å": {"Si": [2.32, 2.34, 2.96, 2.97], "Ti": [2.92, 2.97]}, "guest's nearest atoms' distances, Å": {"Si": [2.44, 2.49, 2.58, 2.71, 2.88, 2.89, 2.93], "Ti": [2.99, 3.12]}, "guest's Bader charge, e": -0.81, "guest's Bader volume, Å³": 21.1, "guest's moment, μB": 0.0, "relaxation volume, Å³": 8.2, "atoms around the guest (x y z from it, Å)": "Si -0.60 -0.13 -2.36; Si -1.34 1.63 1.32; Si 2.02 1.58 0.25; Si -1.26 -2.02 1.31; Si 2.69 -0.37 -0.96; Si 1.94 -2.12 0.33; Si -0.74 -0.21 2.82; Ti -2.21 1.65 -1.15; Ti -2.13 -1.98 -1.11; Ti 1.12 -2.04 -2.25; Ti 1.08 1.59 2.66; Ti 0.15 3.42 0.18; Ti -3.15 -0.21 1.36"}, "path": {"about": "Energies here are r²SCAN's with the quicker settings, over form A, which is the lowest with the final ones. These hops can be repeated without end, and each round advances the guest by 3.63 Å along [0 1 0] on average.", "forms": {"A": {"energy, eV": 0.0, "form": "The guest is on a site of Ti, 0.58 Å from its centre. Empty site: Ti (2.6 Å from the guest)."}, "B": {"energy, eV": 0.23, "form": "The guest is on a site of Ti, 0.3 Å from its centre. Empty site: Ti (3.2 Å from the guest)."}, "C": {"energy, eV": 0.24, "form": "The guest is on a site of Ti, 0.1 Å from its centre. Empty site: Ti (3.5 Å from the guest)."}, "D": {"energy, eV": 0.31, "form": "The guest is on a site of Ti, 0.23 Å from its centre. Empty site: Ti (3.3 Å from the guest)."}, "E": {"energy, eV": 0.24, "form": "The guest is on a site of Ti, 0.31 Å from its centre. Empty site: Ti (3.0 Å from the guest)."}, "F": {"energy, eV": 0.36, "form": "The guest is on a site of Ti, 0.14 Å from its centre. Empty site: Ti (5.0 Å from the guest)."}}, "hops": [{"from": "B", "to": "C", "in which": "the guest moves 3.22 Å", "top, eV": 1.7}, {"from": "C", "to": "D", "in which": "an atom of Ti moves 3.29 Å", "top, eV": 3.29}, {"from": "D", "to": "E", "in which": "the guest moves 2.99 Å", "top, eV": 0.77}, {"from": "E", "to": "F", "in which": "an atom of Ti moves 3.23 Å", "top, eV": 3.3}, {"from": "F", "to": "E", "in which": "an atom of Ti moves 3.23 Å", "top, eV": 3.3}, {"from": "E", "to": "D", "in which": "the guest moves 2.99 Å", "top, eV": 0.77}, {"from": "D", "to": "C", "in which": "an atom of Ti moves 3.29 Å", "top, eV": 3.29}, {"from": "C", "to": "B", "in which": "the guest moves 3.22 Å", "top, eV": 1.7}]}, "run_times": ["r²SCAN relaxation of the perfect supercell, in our DFT code (96 atoms): 67 s on 16 vCPUs (AMD EPYC).", "r²SCAN single points at the full cutoff, on the fine mesh with a search for lower electronic states, and on the coarse mesh, in our DFT code, 10 runs (95 to 96 atoms): 24 to 35 s each on one H100.", "single points in PBEsol, RPBE, optB86b-vdW, in our DFT code, 4 runs (95 to 96 atoms): 10 to 34 s each on one H100.", "relaxations of a reference crystal or molecule in each functional, in our DFT code, 8 runs (1 to 8 atoms): 6 to 63 s each on 8 vCPUs (AMD EPYC, Intel Xeon).", "a search for forms and paths with the learned potential PET-MAD-S 1.6, which only proposes structures (95 atoms): 792 s on 8 vCPUs (Intel Xeon).", "a stretch of the search for the lowest path, which is many r²SCAN relaxations and elastic bands, in our DFT code (95 atoms): 312 s on one H100.", "a search for single sites' forms with the learned potential PET-MAD-S 1.6, which only proposes structures, 2 runs (95 to 96 atoms): 111 to 288 s each on 4 vCPUs (AMD EPYC, Intel Xeon).", "r²SCAN relaxations of one site, in our DFT code, 2 runs (95 to 96 atoms): 65 to 77 s each on 8 vCPUs (AMD EPYC, AMD EPYC 9755)."]}